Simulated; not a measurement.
{"formula": "Kr", "space_group": "P6_3/mmc", "property": "orbital make-up of the electronic states", "method": {"name": "r²SCAN+rVV10, with Löwdin's projections of the states", "program": "our DFT code", "known_error": "In our tests on 61 crystals, our DFT code and VASP agreed within 0.05 eV on a centre and 1 point on a share nine times in ten, but another choice of orbitals often changes a share by 10 to 60% of itself, and typically moves a centre by 0.1 eV, or by 0.3 for an early metal's d and 0.7 for a metal's p."}, "notes": ["Our DFT code projects the states on free atoms' orbitals, made orthogonal by Löwdin's method, and our own script averages over energy, so counts and shares are approximate.", "A shell's centre is the mean energy of the middle 80% of its filled states, over all its element's atoms, and its marks are the means around their 10% and 90% points. Its count includes its share of the bonds, so a formally empty shell has one too.", "Energies are from the valence-band top, and states are counted down to −17 eV. A shell may have gaps between its marks, so its centre is a mean and needn't be a level. Weight in a distant band can pull a mark far out, and the centre too.", "The shares of the highest filled and the lowest empty state are means over any states that are degenerate with them. Those within 0.3 eV can differ, since a flatter band nearby can outweigh that state.", "The remaining notes are on the crystal's structure and ground state.", "In a crystal of molecules, the gap in r²SCAN+rVV10 was typically 35 to 45% narrower than by G₀W₀ in our tests."], "caution": "Some of these results are doubtful; see the notes after them.", "structure": {"cell": {"a": 3.944, "c": 6.439}, "sites": [["Kr", "2c", "1/3", "2/3", 0.25]], "relaxed_in": "r²SCAN+rVV10", "starting_structure": "a measured one from the Crystallography Open Database"}, "values": {"filled_shells": {"Kr 4p": {"electrons_per_atom": 6.0, "centre_eV": -0.66, "lower_mark_eV": -1.4, "upper_mark_eV": -0.2}}, "shares_within_0.3_eV_of_the_valence_band_top_percent": {"Kr 4p": 100}, "shares_within_0.3_eV_of_the_conduction_band_bottom_percent": {"the rest": 100}, "shares_of_the_highest_filled_state_percent": {"Kr 4p": 100}, "shares_of_the_lowest_empty_state_percent": {"the rest": 100}}, "ground_state": {"method": "r²SCAN+rVV10", "program": "our DFT code", "energy_above_hull_meV_per_atom": 0, "magnetic_order": "none"}, "notes_on_the_results": {"notes": ["The rest of the states lies in shells that aren't named, such as most elements' outer s, or in no orbital, as between the atoms. At the conduction-band bottom it is so large that the named shells are a poor description."]}, "run_times": {"this_property": ["Our DFT code, r²SCAN+rVV10 single point with density of states (2 atoms, 256 k-points, 2,304-point k-mesh for the density of states): 10 s on 4 vCPUs (Intel Xeon)."]}}